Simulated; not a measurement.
{"material": "amorphous Lu₀.₆Hf₀.₄O₁.₂₄N₀.₃₁ on Ge₇Sn", "family": "amorphous insulators on silicon, germanium and other cubic channels", "design": {"channel": "Ge7Sn", "host": "Lu", "guest": "Hf", "share": 0.4, "nitrogen": 0.2}, "what": "one cell of amorphous Lu₀.₆Hf₀.₄O₁.₂₄N₀.₃₁", "formula": "Hf16Lu24N12O50", "method": "Quenched from the melt with the learned potential PET-MAD, which also gave the vibrations, and relaxed with its cell in r²SCAN (our DFT code). The gap with vibrations is from one snapshot, so its difference from the gap at rest is noisy. A gap is at Γ. It passes over one filled level for every 20 anions, and up to as many empty ones that are spread over fewer than ten atoms. The optical permittivity is from r²SCAN in VASP.", "check_against_measurements": {"summary": "This method failed its check, against internal photoemission from one group on 12 channels and photoemission from seven groups on silicon. Between channels, a change in the insulator's conduction edge over the channel's valence edge was 0.68 eV off (root mean square), where 0.5 was allowed and predicting no change gives 0.70. A change of insulator was 0.69 eV off for electrons, against 0.64, and 0.87 for holes, against 0.92. Without silica, both were about twice as far off as predicting no change. Against internal photoemission, the conduction edges of insulators other than silica lay 0.5 eV too low on silicon, on average, and 0.5 eV too high on germanium. Barriers for holes were 0.7 eV too high on average, and Al₂O₃'s and HfO₂'s on silicon 0.9 to 2.3 eV too high. Nine of the alloy channels weren't compared, SiGe among them. The channel's gap, which the barrier for electrons subtracts, is unchecked, as are the density, the permittivity and the bonds.", "properties": {}}, "caveats": ["By our own rule, a cell is partly crystallised if its cations' strongest Bragg peak is over half a perfect crystal's. Glassy ones have 0.15 to 0.4 of it, and some lie between.", "The hybrid's gaps of these glasses can miss those of real films by about 2 eV either way. Silica's is 9.9 eV against a measured 8.9 (Afanas'ev and Stesmans, 2000)."], "quench_ps": 13.8, "partly_crystallised": false, "density_g_cm3": 9.36, "optical_permittivity_zz": 4.352, "gap_ev": {"r2scan": 3.31, "hse06": 4.132, "dielectric_dependent_pbe0": 4.702, "dielectric_dependent_pbe0_with_vibrations": 4.503}, "cations": {"Hf": {"anions_around": 6.0, "median_bond_angstrom": 2.122}, "Lu": {"anions_around": 6.083, "median_bond_angstrom": 2.261}}, "largest_force_left_ev_angstrom": 0.035, "structure_from_learned_potential": {"lattice_angstrom": [[11.237, 0.0, 0.0], [0.0, 11.237, 0.0], [0.0, 0.0, 11.237]], "sites_fractional": [["O", 0.2767, 0.8531, 0.651], ["Hf", 0.2, 0.5047, 0.4246], ["Lu", 0.2097, 0.4893, 0.1254], ["Hf", 0.8711, 0.5124, 0.8081], ["O", 0.5075, 0.7248, 0.5589], ["O", 0.4004, 0.0753, 0.2044], ["O", 0.7789, 0.0567, 0.4024], ["Hf", 0.8744, 0.926, 0.5084], ["Hf", 0.1053, 0.0141, 0.3574], ["Lu", 0.6165, 0.3249, 0.7809], ["O", 0.8006, 0.9347, 0.9313], ["N", 0.2591, 0.1405, 0.6767], ["Hf", 0.124, 0.7397, 0.2877], ["Lu", 0.3258, 0.2483, 0.2642], ["O", 0.8757, 0.6676, 0.8882], ["O", 0.7516, 0.4169, 0.9075], ["O", 0.0145, 0.8574, 0.382], ["O", 0.5914, 0.4418, 0.5851], ["Lu", 0.4173, 0.6436, 0.2347], ["O", 0.1497, 0.1914, 0.3306], ["Lu", 0.1467, 0.7393, 0.0079], ["Hf", 0.1664, 0.6105, 0.7663], ["O", 0.657, 0.3015, 0.399], ["O", 0.2577, 0.1038, 0.9297], ["N", 0.3539, 0.6355, 0.7611], ["Lu", 0.495, 0.4068, 0.4211], ["O", 0.3077, 0.8304, 0.9637], ["Lu", 0.7037, 0.6719, 0.3202], ["O", 0.5073, 0.254, 0.9208], ["Hf", 0.8444, 0.2843, 0.9841], ["N", 0.7884, 0.8286, 0.2012], ["O", 0.4969, 0.3019, 0.2033], ["Lu", 0.6012, 0.4465, 0.1291], ["N", 0.7362, 0.8229, 0.4524], ["O", 0.0221, 0.518, 0.7183], ["N", 0.4835, 0.0129, 0.7099], ["O", 0.6946, 0.0646, 0.1802], ["Hf", 0.0337, 0.2473, 0.1947], ["O", 0.514, 0.9925, 0.4498], ["O", 0.9762, 0.0752, 0.2443], ["N", 0.0235, 0.6362, 0.1578], ["Lu", 0.7643, 0.4128, 0.5175], ["Lu", 0.6501, 0.9832, 0.8393], ["O", 0.3541, 0.5022, 0.5309], ["Lu", 0.0143, 0.2508, 0.4801], ["O", 0.5951, 0.802, 0.7735], ["Hf", 0.9377, 0.5015, 0.2571], ["O", 0.049, 0.6044, 0.3899], ["O", 0.8333, 0.5535, 0.4068], ["Hf", 0.6724, 0.9231, 0.2994], ["O", 0.2467, 0.6793, 0.1598], ["N", 0.0252, 0.0589, 0.5243], ["Lu", 0.5963, 0.61, 0.6896], ["N", 0.7872, 0.5573, 0.6616], ["O", 0.1903, 0.553, 0.9412], ["O", 0.325, 0.4577, 0.298], ["O", 0.3828, 0.2504, 0.4543], ["N", 0.2838, 0.7148, 0.3877], ["O", 0.8674, 0.2779, 0.5996], ["Hf", 0.4068, 0.0986, 0.5569], ["O", 0.9749, 0.1608, 0.035], ["O", 0.5675, 0.5366, 0.2991], ["O", 0.1051, 0.4193, 0.2769], ["O", 0.2041, 0.9133, 0.2295], ["O", 0.2661, 0.0079, 0.4644], ["Lu", 0.5516, 0.1586, 0.0904], ["Lu", 0.8795, 0.9796, 0.1008], ["Lu", 0.4006, 0.8294, 0.8017], ["Lu", 0.8874, 0.1424, 0.7287], ["N", 0.5304, 0.8043, 0.266], ["O", 0.7418, 0.1752, 0.8526], ["Hf", 0.3839, 0.5018, 0.8944], ["Lu", 0.9359, 0.8495, 0.8227], ["O", 0.9518, 0.3859, 0.0955], ["Hf", 0.7582, 0.2029, 0.3004], ["O", 0.962, 0.2985, 0.8397], ["Hf", 0.4024, 0.1388, 0.823], ["O", 0.7744, 0.5585, 0.1695], ["O", 0.1074, 0.7602, 0.8204], ["Hf", 0.1551, 0.9985, 0.6446], ["Lu", 0.3814, 0.9075, 0.3352], ["O", 0.4867, 0.0192, 0.9578], ["Lu", 0.3136, 0.9851, 0.0599], ["N", 0.905, 0.3065, 0.3258], ["O", 0.9488, 0.8085, 0.6266], ["O", 0.7743, 0.9846, 0.6648], ["O", 0.2783, 0.3587, 0.8279], ["O", 0.1613, 0.6246, 0.5834], ["O", 0.1462, 0.3727, 0.53], ["Lu", 0.8629, 0.7038, 0.0752], ["O", 0.9983, 0.8534, 0.0233], ["O", 0.5444, 0.4897, 0.8249], ["O", 0.0314, 0.0194, 0.7749], ["Lu", 0.1355, 0.2466, 0.9154], ["Lu", 0.6052, 0.8871, 0.5864], ["Hf", 0.3309, 0.6969, 0.5641], ["N", 0.426, 0.5239, 0.0665], ["O", 0.1951, 0.2884, 0.0987], ["Lu", 0.3019, 0.3383, 0.637], ["O", 0.7182, 0.2794, 0.1196], ["O", 0.469, 0.2466, 0.6799], ["Lu", 0.9531, 0.633, 0.5609]]}, "structure_after_r2scan": {"lattice_angstrom": [[11.233, -0.084, 0.065], [-0.084, 11.294, -0.112], [0.065, -0.112, 11.223]], "sites_fractional": [["O", 0.2766, 0.8544, 0.652], ["Hf", 0.1981, 0.5007, 0.4245], ["Lu", 0.2146, 0.4815, 0.1218], ["Hf", 0.8634, 0.523, 0.8056], ["O", 0.5065, 0.7224, 0.5556], ["O", 0.4029, 0.0748, 0.2064], ["O", 0.7803, 0.0591, 0.4019], ["Hf", 0.8723, 0.9289, 0.5096], ["Hf", 0.1057, 0.0157, 0.3576], ["Lu", 0.6198, 0.3226, 0.7835], ["O", 0.8047, 0.9429, 0.9284], ["N", 0.2615, 0.141, 0.6795], ["Hf", 0.1234, 0.7386, 0.2923], ["Lu", 0.3255, 0.2457, 0.2643], ["O", 0.8685, 0.6771, 0.886], ["O", 0.7559, 0.4166, 0.9057], ["O", 0.0153, 0.8589, 0.3856], ["O", 0.588, 0.4472, 0.5788], ["Lu", 0.4168, 0.644, 0.2359], ["O", 0.149, 0.1933, 0.3319], ["Lu", 0.1467, 0.7361, 0.014], ["Hf", 0.1656, 0.6093, 0.768], ["O", 0.6546, 0.3001, 0.4], ["O", 0.2606, 0.0923, 0.928], ["N", 0.3552, 0.6352, 0.7604], ["Lu", 0.4945, 0.4081, 0.4162], ["O", 0.3111, 0.8249, 0.9711], ["Lu", 0.7037, 0.6726, 0.3202], ["O", 0.5113, 0.254, 0.9237], ["Hf", 0.8488, 0.2854, 0.9821], ["N", 0.7867, 0.8294, 0.1995], ["O", 0.4984, 0.3021, 0.204], ["Lu", 0.5993, 0.4449, 0.124], ["N", 0.7357, 0.825, 0.4511], ["O", 0.016, 0.5228, 0.7196], ["N", 0.4834, 0.014, 0.7099], ["O", 0.6944, 0.0633, 0.1807], ["Hf", 0.0342, 0.2467, 0.195], ["O", 0.5136, 0.9919, 0.451], ["O", 0.9811, 0.073, 0.2432], ["N", 0.0196, 0.6404, 0.1605], ["Lu", 0.7629, 0.4162, 0.5157], ["Lu", 0.653, 0.984, 0.838], ["O", 0.3519, 0.5025, 0.5287], ["Lu", 0.0093, 0.2524, 0.4814], ["O", 0.5922, 0.8043, 0.7723], ["Hf", 0.9374, 0.5034, 0.2542], ["O", 0.0503, 0.6032, 0.3915], ["O", 0.8327, 0.5563, 0.4063], ["Hf", 0.6719, 0.9231, 0.2984], ["O", 0.244, 0.6697, 0.1632], ["N", 0.0234, 0.0641, 0.5281], ["Lu", 0.5893, 0.6104, 0.6883], ["N", 0.7828, 0.5651, 0.6601], ["O", 0.1904, 0.5514, 0.9398], ["O", 0.3242, 0.4512, 0.2977], ["O", 0.3828, 0.2499, 0.4553], ["N", 0.2854, 0.7175, 0.3877], ["O", 0.8615, 0.2832, 0.6022], ["Hf", 0.4098, 0.1003, 0.557], ["O", 0.9708, 0.1602, 0.0368], ["O", 0.5661, 0.5375, 0.2943], ["O", 0.1038, 0.4207, 0.2739], ["O", 0.2042, 0.9111, 0.2306], ["O", 0.2641, 0.0088, 0.4662], ["Lu", 0.5549, 0.1577, 0.091], ["Lu", 0.8796, 0.9802, 0.1009], ["Lu", 0.3987, 0.8298, 0.8044], ["Lu", 0.8889, 0.1437, 0.7249], ["N", 0.5292, 0.8039, 0.2658], ["O", 0.7416, 0.1759, 0.8496], ["Hf", 0.3835, 0.501, 0.8927], ["Lu", 0.9425, 0.8552, 0.8269], ["O", 0.9549, 0.3857, 0.0952], ["Hf", 0.756, 0.2027, 0.3012], ["O", 0.9683, 0.2881, 0.8386], ["Hf", 0.405, 0.1384, 0.8227], ["O", 0.7741, 0.5574, 0.167], ["O", 0.1097, 0.7578, 0.8252], ["Hf", 0.1565, 0.0006, 0.6432], ["Lu", 0.3814, 0.9074, 0.335], ["O", 0.489, 0.0191, 0.958], ["Lu", 0.3172, 0.9833, 0.061], ["N", 0.9035, 0.3069, 0.3259], ["O", 0.9502, 0.8151, 0.6285], ["O", 0.7717, 0.9862, 0.6633], ["O", 0.2821, 0.3526, 0.8303], ["O", 0.1605, 0.6244, 0.5847], ["O", 0.1455, 0.372, 0.5319], ["Lu", 0.8611, 0.7036, 0.0759], ["O", 0.9988, 0.8536, 0.0242], ["O", 0.5457, 0.4883, 0.825], ["O", 0.0366, 0.027, 0.7792], ["Lu", 0.1357, 0.2289, 0.9108], ["Lu", 0.6016, 0.8853, 0.5854], ["Hf", 0.3298, 0.6974, 0.5629], ["N", 0.4232, 0.5192, 0.065], ["O", 0.1959, 0.2798, 0.0978], ["Lu", 0.3037, 0.3377, 0.6362], ["O", 0.72, 0.2777, 0.1173], ["O", 0.4726, 0.246, 0.6792], ["Lu", 0.9528, 0.6397, 0.5624]]}, "run_times": ["r²SCAN and HSE06 on the channel's crystal in our DFT code (8 atoms): 55 s on 16 vCPUs (Intel Xeon).", "melt, quench and vibrations of the glass with PET-MAD, 6 runs (102 atoms): 1,607 to 2,399 s each on 4 vCPUs (AMD EPYC).", "r²SCAN relaxation of the glass in our DFT code, 6 runs (102 atoms): 269 to 1,054 s each on 16 vCPUs (AMD EPYC).", "levels of the glass in our DFT code, once with HSE06 and twice with dielectric-dependent PBE0, 6 runs (102 atoms): 591 to 1,248 s each on 16 vCPUs (AMD EPYC, Intel Xeon).", "melt and quench of the insulator on the channel with PET-MAD, 10 runs (235 atoms): 944 to 1,644 s each on 16 vCPUs (AMD EPYC).", "r²SCAN relaxation of the stack in our DFT code, 10 runs (235 atoms): 434 to 1,047 s each on 16 vCPUs (AMD EPYC, Intel Xeon)."]}